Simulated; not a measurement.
{"formula": "LiSeF5", "space_group": "Cc", "property": "point defect", "of": {"defect": "Er on Li's site"}, "method": {"name": "r²SCAN supercell at one k-point, searched from several starting structures in PBEsol, corrected for its size, and set against HSE06's band edges, with the 4f electrons of Er held in the core, as many as Er³⁺ has", "program": "VASP 6.6.1, with our DFT code for the band edges and the permittivity, and pydefect 0.10.1 for the correction", "known_error": "This sort of defect wasn't checked systematically, but donors' levels deeper than 0.1 eV were 0.4 eV from measured ones on average, and anion vacancies' 0.6 eV; any level at which the 4f shell of Er gains or loses an electron is missing, and so is any charge that needs one; formation energies were 0.5 eV off for Schottky and Frenkel pairs, nearly all in halides, and a like calculation of neutral oxygen vacancies was 0.8 eV off."}, "notes": ["Charges from +2 to 0 were calculated, in a supercell of 70 atoms whose images lie 9.8 Å apart. There, at one mean-value k-point, away from Γ, VASP relaxed eight defect structures with PBEsol, and then, with r²SCAN, the best at each charge that the defect held. A relaxation stops, often at its first step in the second functional, once it is predicted to gain under 4 meV more in the first or 8 meV in the second, and that gain is counted. One that runs out of steps may have up to 50 meV left. The size correction (after Kumagai and Oba) uses a static permittivity of 3.4 to 6.6 by axis.", "The remaining notes are on the crystal's structure and ground state.", "The gap of a halide in r²SCAN is typically 25 to 35% too narrow, by our tests."], "caution": "Some of these results are doubtful; see the notes after them.", "structure": {"cell": {"a": 8.837, "b": 6.774, "c": 7.077, "beta": 112.14}, "sites": [["Li", "4a", 0, 0.156, 0], ["Se", "4a", 0.224, 0.2759, 0.724], ["F", "4a", 0.0928, 0.3332, 0.8723], ["F", "4a", 0.1459, 0.0149, 0.6926], ["F", "4a", 0.3274, 0.4807, 0.3039], ["F", "4a", 0.3883, 0.2027, 0.6329], ["F", "4a", 0.3586, 0.1935, 0.9544]], "relaxed_in": "r²SCAN", "starting_structure": "a calculated one from the Alexandria database"}, "values": {"stable_charges": null, "transition_levels": null, "formation_energy_with_fermi_level_at_valence_band_top_eV": null, "formation_energy_with_fermi_level_in_mid_gap_eV": null}, "ground_state": {"method": "r²SCAN", "program": "our DFT code", "energy_above_hull_meV_per_atom": 14, "magnetic_order": "none"}, "notes_on_the_results": {"notes": ["The band edges are HSE06's, by our DFT code, 7.2 eV apart. Aligned by the mean electrostatic potential, HSE06's valence-band top lies 0.70 eV below r²SCAN's, and its conduction-band bottom 0.48 eV above r²SCAN's, whose gap is 5.97 eV with the supercell's settings. Unless it is said below, a deep level stays put while those edges move, so its depth changes by that edge's shift.", "The defect's levels aren't settled, since at a charge of +2 and 0 the whole cell rearranged. Started from the same rearrangement, the perfect supercell gains nothing that matters in PBEsol, so the rearrangement is the defect's own, and reaches too far for this cell.", "These further numbers aren't settled. States at a charge of +2 and 0 aren't counted, since the whole cell rearranged. If they are counted, then by r²SCAN's own states, at +2 and 0, (+2/0) lies 2.93 eV above the valence-band top. The formation energy in mid-gap is then 2.74 eV, under the conditions of growth that favour the defect most.", "The remaining notes are on the crystal's structure and ground state.", "The crystal's relaxation moved far from the starting structure."]}, "run_times": {"this_property": ["Our DFT code, r²SCAN single point (14 atoms, 48 k-points): 17 s on 4 vCPUs (Intel Xeon).", "Our DFT code, HSE06 single point with band energies (14 atoms, 30 k-points, bands at 4 k-points): 98 s on 16 vCPUs (Intel Xeon).", "Our DFT code, r²SCAN single point with band energies (14 atoms, 128 k-points, bands at 4 k-points): 28 s on 4 vCPUs (Intel Xeon).", "Our DFT code, r²SCAN DFPT Γ-point phonons, permittivity and Born charges with their ground state (14 atoms, 48 k-points, further k-points of its own for the field's response): 36 s on 16 vCPUs (Intel Xeon).", "pydefect, finite-size charge corrections, 4 runs: 2 to 3 s each on 4 vCPUs (AMD EPYC), summing to 9 s.", "Its runs, timed or not, include those on the perfect crystal, and any on an element, but not those behind its hull of competing phases."]}}